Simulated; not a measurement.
{"material": "amorphous SiO₂/largely crystalline HfO₂ with an oxide layer of Nd", "family": "dipole layers between amorphous silica and largely crystalline hafnia", "design": {"dopant": "Nd", "codopant": null, "share": 50}, "added_cations_1e14_per_cm2": {"Nd": 7.26}, "method": "Learned potentials made this structure. NEP89 quenched the two films, and PET-MAD relaxed them, and then, with every mass set to 25 u, melted the middle of the stack at 5000 K, held it at 3200 K for 4.5 ps, cooled it to 1400 K in 9 ps and then to 100 K, and relaxed it. r²SCAN in our DFT code at 500 eV (PAW, Γ point, dipole correction) then relaxed it for up to 12 steps, towards 0.12 eV/Å. Atoms tagged 0 stayed where the potentials put them, and those tagged 2 moved as one body. The undoped stacks' and crystalline oxides' values were calculated beforehand in our DFT code, with the same PAW files. A threshold shift is the vacuum step of a blank, which is the same stack with a layer of HfO₂, less this stack's. The learned potential is poor for open 4f shells, so it melted La in place of Nd, and only the DFT relaxation tells the two apart. There Nd is trivalent, with its 4f electrons held in the core, so their levels are left out of the gap.", "check_against_measurements": "This method missed its check: for six elements, differences between mean shifts were 0.32 V off, where 0.25 was allowed and predicting no change gives 0.44. That supports a large change's direction, and not its size. The other quantities are unchecked. No measured shift was compared for Nd.", "limits": "There is no silicon channel, gate metal or fixed charge, and the layer was put at the interface by hand. The potentials have no explicit long-range electrostatics. PET-MAD's energies favour large dipoles more than r²SCAN's do, so it probably exaggerates differences between layers. The slab's free faces can set its gap. The melt's height is fixed by an assumed volume for each oxide, which the added thickness mostly repeats.", "note": "This is one small glass. Its step scatters from glass to glass by 0.6 to 1.2 V, depending on the layer, so only the mean of many is a prediction. A state's shares are as our DFT code divides it among the atoms, and another division would give other shares.", "caution": "Some of these results are doubtful; see the notes after them.", "zero_of_the_shifts": "The blank only adds HfO₂ to HfO₂, which should shift nothing, yet its vacuum step lies 0.26 ± 0.05 V from that of the stack with no layer, for an unknown cause. So the zero of these shifts is unsure by about that much, and those from the blank were mostly more negative than the measured ones.", "threshold_shift_of_all_cells_V": {"mean": -0.508, "standard_error": 0.069, "cells": 127, "mean_from_the_stack_with_no_layer": -0.242}, "r2SCAN": {"vacuum_step_hafnia_less_silica_eV": -2.308, "slab_gap_eV": 3.358, "highest_filled_state_shares": {"O": 0.95, "Si": 0.03, "Hf": 0.0, "Nd": 0.02}, "lowest_empty_state_shares": {"O": 0.42, "Si": 0.0, "Hf": 0.55, "Nd": 0.03}, "threshold_shift_V": 0.483, "largest_force_left_eV_per_angstrom": 0.27, "dopants": {"Nd": {"effective_coordination_number": 5.83, "oxygen_bond_angstrom": 2.426, "share_of_its_oxygens_on_Si": 0.51, "share_of_its_oxygens_on_Hf": 0.54}}, "Si_O_Si_bridges": 40, "oxygens_on_one_Si": 16, "O_O_bonds": 0}, "structure_from_the_learned_potentials": {"cell_angstrom": [10.5, 10.5, 29.0], "elements": "O Si O O O O O O Si Si O O O Si O O O Si O O Si O O O Si Si O Si Si Si Si O O O O O O Si Si O Si O Si O O O O O Si Si O O O Si O O O Si O O Si O Si O O Si Si O O O O O Hf O O O Hf O O O O O O O O O Hf O Hf O O O O O O O Hf O O O O O Hf O Hf O O O Hf O Hf Hf Hf O O O Hf O Hf Hf O O O Hf Hf O Hf O Hf O O Hf O O O Hf O Hf Hf Hf O Hf O O Nd Nd O Nd O Nd O Nd O O Nd O O O O O Nd O Nd O", "tags": "11000011000111110101000110110001100010001001010111000100100101010110100021211122221122221212212211122111121222221212111121122122212211111212211111111111111111111111", "positions_angstrom": [[8.048, 3.009, 15.523], [0.833, 1.103, 9.132], [7.84, 9.416, 5.496], [8.157, 5.403, 7.286], [1.144, 0.239, 5.743], [3.814, 4.537, 5.484], [7.268, 8.853, 9.996], [6.664, 0.853, 9.569], [5.002, 1.686, 6.019], [2.759, 5.348, 6.446], [5.724, 2.92, 5.273], [3.714, 5.658, 12.795], [4.733, 9.617, 10.032], [1.501, 0.008, 11.913], [10.358, 3.998, 11.876], [4.901, 3.335, 12.991], [7.448, 3.324, 8.794], [10.235, 5.332, 10.862], [1.737, 1.59, 7.865], [0.945, 8.941, 12.1], [8.158, 5.497, 5.658], [0.932, 2.723, 5.545], [3.029, 6.828, 5.865], [9.093, 5.063, 9.734], [10.096, 8.269, 11.535], [9.995, 9.21, 8.549], [10.0, 8.471, 9.949], [1.238, 3.55, 10.999], [6.322, 9.556, 6.062], [4.019, 7.942, 6.481], [8.679, 4.283, 8.336], [5.17, 5.801, 9.873], [10.086, 6.655, 11.722], [1.177, 5.092, 6.345], [6.14, 9.698, 7.68], [0.122, 8.522, 5.5], [8.117, 4.61, 13.498], [4.744, 5.787, 8.343], [5.435, 4.437, 5.727], [9.903, 0.354, 8.598], [2.502, 2.963, 15.826], [5.652, 0.36, 5.402], [0.051, 3.935, 6.123], [2.771, 3.986, 14.514], [9.838, 3.474, 7.518], [5.25, 2.919, 10.102], [8.956, 8.503, 7.536], [3.011, 10.473, 12.56], [7.794, 4.604, 15.056], [6.163, 2.296, 8.954], [4.578, 7.365, 7.917], [5.369, 8.294, 5.649], [9.338, 4.465, 5.169], [7.241, 8.524, 11.629], [8.583, 6.984, 5.258], [2.973, 9.179, 6.39], [0.634, 2.486, 9.965], [1.333, 9.26, 6.347], [5.412, 1.902, 7.564], [1.236, 5.041, 10.271], [9.041, 8.372, 5.914], [5.377, 0.76, 14.268], [1.845, 1.586, 6.246], [0.473, 1.063, 12.529], [5.596, 4.886, 7.29], [3.483, 4.08, 13.027], [6.139, 9.805, 9.287], [3.397, 1.702, 5.836], [1.587, 0.179, 10.247], [3.217, 5.222, 8.029], [0.969, 8.95, 7.904], [6.674, 5.241, 5.029], [6.38, 7.719, 23.545], [4.099, 8.183, 13.945], [10.337, 5.981, 23.918], [0.502, 9.628, 19.451], [9.159, 9.401, 18.547], [1.989, 9.312, 15.355], [2.279, 9.477, 23.966], [5.084, 9.468, 23.915], [2.597, 4.222, 22.142], [10.378, 4.232, 21.955], [5.746, 9.278, 19.65], [5.229, 1.049, 18.471], [2.279, 5.971, 23.959], [7.853, 0.722, 22.154], [6.379, 0.72, 23.542], [7.525, 9.473, 23.971], [4.229, 9.76, 18.317], [10.384, 0.724, 21.958], [8.299, 9.34, 20.398], [10.329, 2.484, 23.909], [2.603, 0.722, 22.15], [2.491, 0.397, 18.138], [5.134, 7.714, 21.956], [7.856, 7.727, 22.16], [1.307, 9.483, 17.114], [3.388, 6.154, 20.295], [6.665, 4.084, 17.997], [5.126, 4.218, 21.949], [2.273, 2.476, 23.96], [7.378, 2.362, 11.946], [6.592, 0.769, 19.903], [0.926, 6.013, 19.126], [3.726, 10.046, 14.568], [10.386, 7.738, 21.966], [3.118, 9.493, 20.34], [7.85, 4.228, 22.148], [3.717, 5.971, 22.432], [7.52, 2.473, 23.96], [8.968, 5.977, 22.444], [1.129, 4.225, 23.538], [10.393, 6.071, 17.194], [5.132, 0.715, 21.954], [8.905, 5.762, 20.423], [5.082, 5.964, 23.91], [7.604, 4.215, 19.821], [6.359, 2.698, 20.245], [6.888, 7.751, 20.174], [2.101, 7.592, 19.898], [5.078, 2.472, 23.907], [7.74, 7.727, 18.309], [3.579, 3.542, 16.959], [1.135, 7.727, 23.548], [1.13, 0.726, 23.543], [2.684, 8.2, 18.104], [3.719, 9.472, 22.437], [7.525, 5.97, 23.969], [8.963, 2.477, 22.435], [10.105, 0.05, 17.055], [10.335, 9.485, 23.929], [3.714, 2.472, 22.43], [3.345, 2.258, 20.349], [0.94, 2.951, 16.202], [1.409, 6.015, 16.103], [6.7, 5.999, 17.342], [4.624, 9.756, 16.432], [6.375, 4.221, 23.537], [1.849, 0.85, 19.996], [8.972, 9.477, 22.449], [2.604, 7.724, 22.153], [0.127, 4.27, 19.921], [4.902, 6.555, 17.287], [9.447, 4.448, 18.296], [9.073, 2.305, 13.163], [4.338, 7.812, 11.632], [3.146, 1.532, 15.418], [4.305, 4.041, 19.201], [10.31, 8.028, 17.415], [5.297, 1.152, 11.85], [6.287, 5.096, 15.486], [6.433, 4.59, 11.552], [2.529, 3.294, 11.899], [6.3, 5.9, 19.68], [3.546, 6.429, 15.367], [8.637, 5.661, 16.08], [6.666, 7.023, 11.839], [6.16, 9.488, 12.307], [0.913, 2.534, 19.337], [9.034, 2.854, 20.32], [5.482, 1.999, 16.049], [8.002, 0.628, 18.501], [9.57, 2.266, 17.292], [8.747, 8.825, 12.219]]}, "structure_after_r2SCAN": {"cell_angstrom": [10.5, 10.5, 29.0], "elements": "O Si O O O O O O Si Si O O O Si O O O Si O O Si O O O Si Si O Si Si Si Si O O O O O O Si Si O Si O Si O O O O O Si Si O O O Si O O O Si O O Si O Si O O Si Si O O O O O Hf O O O Hf O O O O O O O O O Hf O Hf O O O O O O O Hf O O O O O Hf O Hf O O O Hf O Hf Hf Hf O O O Hf O Hf Hf O O O Hf Hf O Hf O Hf O O Hf O O O Hf O Hf Hf Hf O Hf O O Nd Nd O Nd O Nd O Nd O O Nd O O O O O Nd O Nd O", "tags": "11000011000111110101000110110001100010001001010111000100100101010110100021211122221122221212212211122111121222221212111121122122212211111212211111111111111111111111", "positions_angstrom": [[7.762, 3.108, 15.181], [0.789, 1.124, 9.088], [7.84, 9.416, 5.496], [8.157, 5.403, 7.286], [1.144, 0.239, 5.743], [3.814, 4.537, 5.484], [7.223, 8.8, 9.992], [6.71, 0.84, 9.562], [5.002, 1.686, 6.019], [2.759, 5.348, 6.446], [5.724, 2.92, 5.273], [3.476, 5.657, 12.621], [4.725, 9.677, 10.004], [1.422, 0.092, 11.825], [10.372, 4.05, 11.806], [4.699, 3.3, 12.972], [7.448, 3.324, 8.794], [10.2, 5.391, 10.811], [1.737, 1.59, 7.865], [0.904, 9.022, 12.062], [8.158, 5.497, 5.658], [0.932, 2.723, 5.545], [3.029, 6.828, 5.865], [9.014, 5.101, 9.741], [10.079, 8.295, 11.53], [9.995, 9.21, 8.549], [9.963, 8.472, 9.945], [1.162, 3.586, 10.813], [6.322, 9.556, 6.062], [4.019, 7.942, 6.481], [8.679, 4.283, 8.336], [5.126, 5.787, 9.881], [10.182, 6.682, 11.724], [1.177, 5.092, 6.345], [6.14, 9.698, 7.68], [0.122, 8.522, 5.5], [8.044, 4.731, 13.194], [4.744, 5.787, 8.343], [5.435, 4.437, 5.727], [9.903, 0.354, 8.598], [1.958, 2.856, 15.442], [5.652, 0.36, 5.402], [0.051, 3.935, 6.123], [2.432, 3.953, 14.239], [9.838, 3.474, 7.518], [5.239, 2.868, 10.092], [8.956, 8.503, 7.536], [2.929, 10.676, 12.419], [7.468, 4.668, 14.669], [6.178, 2.271, 8.946], [4.578, 7.365, 7.917], [5.369, 8.294, 5.649], [9.338, 4.465, 5.169], [7.211, 8.456, 11.625], [8.583, 6.984, 5.258], [2.973, 9.179, 6.39], [0.478, 2.509, 9.864], [1.333, 9.26, 6.347], [5.412, 1.902, 7.564], [1.136, 5.069, 10.088], [9.041, 8.372, 5.914], [5.156, 0.738, 14.193], [1.845, 1.586, 6.246], [0.343, 1.108, 12.411], [5.596, 4.886, 7.29], [3.286, 4.076, 12.834], [6.149, 9.806, 9.278], [3.397, 1.702, 5.836], [1.554, 0.217, 10.182], [3.217, 5.222, 8.029], [0.969, 8.95, 7.904], [6.674, 5.241, 5.029], [5.661, 7.748, 23.005], [3.775, 8.255, 13.514], [9.617, 6.01, 23.378], [-0.123, 9.661, 18.918], [8.538, 9.431, 17.974], [1.666, 9.131, 14.959], [1.559, 9.506, 23.425], [4.364, 9.498, 23.374], [1.877, 4.251, 21.601], [9.658, 4.262, 21.415], [5.125, 9.335, 19.206], [4.667, 1.049, 17.86], [1.559, 6.0, 23.419], [7.133, 0.752, 21.614], [5.659, 0.749, 23.001], [6.805, 9.502, 23.431], [3.638, 9.806, 17.854], [9.664, 0.753, 21.418], [7.711, 9.319, 19.842], [9.609, 2.513, 23.369], [1.883, 0.751, 21.61], [1.872, 0.397, 17.593], [4.414, 7.743, 21.416], [7.136, 7.756, 21.62], [0.725, 9.467, 16.582], [2.718, 6.162, 19.772], [5.97, 4.089, 17.422], [4.407, 4.248, 21.408], [1.553, 2.505, 23.42], [7.262, 2.335, 12.021], [5.967, 0.84, 19.317], [0.255, 6.008, 18.686], [3.523, 10.068, 14.349], [9.666, 7.767, 21.425], [2.457, 9.524, 19.82], [7.13, 4.257, 21.608], [2.997, 6.0, 21.892], [6.8, 2.502, 23.42], [8.248, 6.006, 21.904], [0.41, 4.254, 22.998], [9.774, 6.101, 16.758], [4.412, 0.744, 21.413], [8.17, 5.827, 19.876], [4.362, 5.994, 23.37], [6.947, 4.246, 19.224], [5.671, 2.764, 19.684], [6.279, 7.774, 19.6], [1.421, 7.614, 19.384], [4.358, 2.501, 23.367], [7.037, 7.798, 17.726], [2.836, 3.453, 16.694], [0.415, 7.756, 23.008], [0.41, 0.755, 23.003], [2.041, 8.18, 17.624], [2.999, 9.501, 21.897], [6.805, 5.999, 23.429], [8.243, 2.506, 21.895], [9.511, 0.026, 16.464], [9.615, 9.514, 23.389], [2.994, 2.502, 21.89], [2.65, 2.308, 19.812], [0.357, 2.764, 15.531], [0.689, 5.957, 15.584], [5.997, 6.032, 16.768], [4.168, 9.258, 16.128], [5.655, 4.25, 22.996], [1.219, 0.861, 19.446], [8.252, 9.506, 21.909], [1.884, 7.754, 21.613], [-0.522, 4.238, 19.404], [4.147, 6.275, 16.601], [8.81, 4.417, 17.794], [9.131, 2.482, 13.088], [4.402, 7.754, 11.41], [2.761, 1.49, 15.076], [3.695, 4.129, 18.703], [9.718, 8.046, 16.942], [5.302, 1.07, 11.804], [5.874, 4.948, 14.918], [6.323, 4.496, 11.496], [2.492, 3.279, 11.622], [5.626, 5.936, 19.049], [2.752, 6.702, 14.83], [8.015, 5.835, 15.706], [6.626, 6.952, 11.801], [6.107, 9.407, 12.279], [0.194, 2.496, 18.751], [8.346, 2.882, 19.802], [4.99, 2.593, 15.392], [7.466, 0.712, 18.011], [9.066, 2.208, 16.889], [8.704, 8.752, 12.226]]}, "notes_on_the_results": {"known_limit": "Where our DFT code holds a lanthanide's 4f shell in the core, it uses pslibrary's PAW files with an added f projector. That projector was set by agreement with VASP, so a repeat in VASP isn't wholly independent. "}, "run_times": ["melt and quench of 2 cells with the learned potential PET-MAD, 64 runs (164 atoms): 2,869 to 5,592 s each on 4 vCPUs (AMD EPYC, Intel Xeon).", "r²SCAN relaxation in our DFT code, 127 runs (164 atoms): 146 to 1,504 s each on 16 vCPUs (AMD EPYC, Intel Xeon).", "HSE06 single point in our DFT code, 4 runs (164 atoms): 504 to 680 s each on 16 vCPUs (AMD EPYC, Intel Xeon)."]}